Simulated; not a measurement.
{"formula": "CaLa2PdO6", "space_group": "P2_1/c", "property": "Bader charges", "method": {"name": "r²SCAN, with Bader's analysis of the density", "program": "our DFT code", "known_error": "In our tests on over 100 crystals, our DFT code's and VASP's mean charges of an element differed by 0.01 e in the median, and by about 0.3 e at most, in perchlorates, where our DFT code's match a calculation with all the electrons."}, "notes": ["A Bader charge is not an oxidation state: in a salt it's usually smaller, and in an alloy it also counts how the atoms share the space.", "Our own script averages the atoms' charges, and gives any maximum of the density on a bond between two like atoms of a non-metal or metalloid to those atoms.", "The remaining notes are on the crystal's structure and ground state.", "In our tests on compounds of Rh, Ir, Pd, Pt or Au with oxygen or a halogen, the gap in r²SCAN was typically 30 to 50% narrower than HSE06's, which may itself be too wide."], "structure": {"cell": {"a": 5.682, "b": 5.908, "c": 9.891, "beta": 124.59}, "sites": [["Ca", "2a", 0, 0, 0], ["La", "4e", 0.2649, 0.0557, 0.749], ["Pd", "2d", 0.5, 0, 0.5], ["O", "4e", 0.1607, 0.0402, 0.267], ["O", "4e", 0.266, 0.6869, 0.0522], ["O", "4e", 0.3789, 0.2171, 0.06]], "relaxed_in": "r²SCAN", "starting_structure": "a calculated one from the Alexandria database"}, "values": {"mean_charges_e": {"Ca": 1.53, "La": 2.15, "Pd": 1.48, "O": -1.22}, "mean_basin_volumes_Å3": {"Ca": 10.6, "La": 18.4, "Pd": 10.7, "O": 13.1}}, "ground_state": {"method": "r²SCAN", "program": "our DFT code", "energy_above_hull_meV_per_atom": 0, "magnetic_order": "none"}, "run_times": {"this_property": ["Our DFT code, r²SCAN single point with Bader charges (20 atoms, 150 k-points): 19 s on 16 vCPUs (AMD EPYC)."]}}